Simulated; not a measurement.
{"formula": "AcMn2I8", "space_group": "C2/m", "property": "electric field gradients and quadrupole couplings", "method": {"name": "r²SCAN+U+rVV10 (U = 1.7 eV on Mn)", "program": "dft", "known_error": "In our tests on 74 crystals, none a known magnet or with a U, 83 quadrupole couplings lay typically 10% from the measured ones, but small ones can be far off, and in four salts with nearly degenerate d orbitals Fe's Mössbauer splittings were mostly 1.6 to 3 times too large."}, "notes": ["The gradients are for atoms at rest. Vzz is the tensor's principal value of largest size. A coupling is the size of eQVzz/h, for the isotope's tabulated quadrupole moment Q (Stone, IAEA, INDC(NDS)-0833, 2021). A site's number counts its element's sites in the structure's order.", "Spin–orbit coupling is left out, which can move the gradients at and beside I. In our tests it moved some heavy elements' by next to nothing, and Bi's in Bi₂Se₃ by over half.", "We haven't compared a gradient at Ac with measurement, so the known error doesn't cover it.", "The gradients are those of the magnetic state, whose order, uneven filling of the orbitals or slight distortion can give a site a gradient or an asymmetry that the structure's symmetry forbids. Where it makes a site's atoms differ, the largest is given. An NQR line leaves out the hyperfine field of that order, which would split it.", "The remaining notes are on the crystal's structure and ground state.", "In our tests on five chlorides and bromides, the gap in r²SCAN with a U was up to 1.5 eV too narrow.", "With spin–orbit coupling a gap in r²SCAN+U+rVV10 is usually too narrow, so it needn't be nearer the real one than the gap without.", "r²SCAN+U+rVV10 can choose the wrong magnetic order, or give one to a crystal that really has none."], "caution": "Some of these results are doubtful; see the notes after them.", "values": {"sites": {"Mn": {"Vzz_1e21_V_per_m2": -1.7, "asymmetry": 0.93, "isotope": "55Mn", "quadrupole_coupling_size_MHz": 13.6, "highest_NQR_line_MHz": 3.64}, "Ac": {"Vzz_1e21_V_per_m2": -9.93, "asymmetry": 0.15}, "I1": {"Vzz_1e21_V_per_m2": 27.1, "asymmetry": 0.56, "Vzz_axis": "at 14° to its shortest bond (to Mn)", "isotope": "127I", "quadrupole_coupling_size_MHz": 451, "highest_NQR_line_MHz": 128}, "I2": {"Vzz_1e21_V_per_m2": 59.3, "asymmetry": 0.58, "Vzz_axis": "at 55° to its shortest bond (to Mn)", "isotope": "127I", "quadrupole_coupling_size_MHz": 987, "highest_NQR_line_MHz": 280}, "I3": {"Vzz_1e21_V_per_m2": 20.1, "asymmetry": 0.88, "Vzz_axis": "towards a neighbouring Mn", "isotope": "127I", "quadrupole_coupling_size_MHz": 334, "highest_NQR_line_MHz": 90.1}}}, "structure": {"cell": {"a": 12.505, "b": 11.651, "c": 7.117, "beta": 99.54}, "sites": [["Mn", "4i", 0.2304, 0, 0.6694], ["Ac", "2a", 0, 0, 0], ["I", "4i", 0.232, 0, 0.2891], ["I", "4i", 0.4465, 0, 0.7768], ["I", "8j", 0.1195, 0.1872, 0.7629]], "relaxed_in": "r²SCAN+U+rVV10 (U = 1.7 eV on Mn)", "starting_structure": "a calculated one from the Alexandria database"}, "ground_state": {"method": "r²SCAN+U+rVV10", "program": "dft", "energy_above_hull_meV_per_atom": 156, "magnetic_order": "antiferromagnetic"}, "notes_on_the_results": {"notes": ["By Löwdin's projections, I1's p orbital along the axis of Vzz holds 1.70 electrons, and the two across it 1.85 each on average; I2's p orbital along the axis of Vzz holds 1.49 electrons, and the two across it 1.89 each on average; I3's p orbital along the axis of Vzz holds 1.73 electrons, and the two across it 1.82 each on average. These counts move charge from anions to cations, so they compare only between sites with like neighbours, and to about 0.03 electron. In our tests such counts followed large changes of a gradient, but not always those of about 10%.", "Where the asymmetry is near 1, Vzz's sign and axis say little.", "The remaining notes are on the crystal's structure and ground state.", "The ground state's band edges weren't searched for again with spin–orbit coupling, so its gap with that may be too wide."]}, "run_times": {"this_property": ["r²SCAN+U+rVV10 single point with electric field gradients (22 atoms, 48 k-points, spin-polarised): 2.8 min on 16 vCPUs (Intel Xeon).", "r²SCAN+U+rVV10 single point (22 atoms, 48 k-points, spin-polarised): 2.9 min on 16 vCPUs (Intel Xeon).", "Together these used 90 vCPU-minutes."]}}